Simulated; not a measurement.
{"formula": "Mn3In2Sb3O14", "space_group": "C2/m", "property": "Mössbauer parameters", "of": {"nucleus": "121Sb"}, "method": {"name": "r²SCAN", "program": "dft", "known_error": "In our tests its isomer shifts missed 16 measured ones by 0.5 mm/s on average, and its quadrupole couplings missed 83 measured ones of various elements, three of them Sb's, by 10% in the median."}, "notes": ["The parameters are for atoms at rest. Velocities are for the γ ray of 37.13 keV. They are calculated without the U, on the structure and in the magnetic order that r²SCAN+U gave. The coupling is eQVzz, for the ground level's tabulated quadrupole moment Q of −543 mb (Stone, IAEA, INDC(NDS)-0833, 2021). A site's number counts its element's sites in the structure's order.", "The hyperfine field rests on the calculated magnetic order, leaves out its orbital and dipolar parts, and isn't given as a value. At Sb in Pd₂MnSb it was 15% too large (Phys. Rev. C 13, OSTI 7362589).", "The isomer shift is against InSb, from the density at the nucleus by a straight line that is fitted to the measured shifts of 16 sites. In our tests that line put InSb itself at +0.47 mm/s, and not at zero. How well it ranks similar crystals hasn't been tested.", "Spin–orbit coupling is left out, which can move the gradients at and beside In and Sb. In our tests it moved some heavy elements' by next to nothing, and Bi's in Bi₂Se₃ by over half.", "The gradients are those of the magnetic state, whose order, uneven filling of the orbitals or slight distortion can give a site a gradient or an asymmetry that the structure's symmetry forbids.", "Where the asymmetry is near 1, the signs and Vzz's axis say little.", "The remaining notes are on the crystal's structure and ground state.", "In our tests on oxides of divalent Mn or Ni, the gap in r²SCAN with a U was mostly too narrow, by up to 1.8 eV.", "r²SCAN+U can choose the wrong magnetic order, or give one to a crystal that really has none."], "caution": "The crystal's structure or ground state is in some doubt; see the notes after the results.", "values": {"sites": {"Sb1": {"isomer_shift_mm_per_s": 8.28, "quadrupole_coupling_mm_per_s": 6.25, "Vzz_1e21_V_per_m2": -14.3, "asymmetry": 0.28, "Vzz_axis": "towards a neighbouring O", "contact_hyperfine_field_T": null}, "Sb2": {"isomer_shift_mm_per_s": 8.54, "quadrupole_coupling_mm_per_s": 3.03, "Vzz_1e21_V_per_m2": -6.91, "asymmetry": 0.84, "Vzz_axis": "towards a neighbouring O", "contact_hyperfine_field_T": null}}, "mean_isomer_shift_mm_per_s": 8.45}, "structure": {"cell": {"a": 12.165, "b": 7.097, "c": 7.252, "beta": 124.18}, "sites": [["Mn", "2a", 0, 0, 0], ["Mn", "2b", 0, 0.5, 0], ["Mn", "2c", 0, 0, 0.5], ["In", "4f", 0.25, 0.25, 0.5], ["Sb", "2d", 0, 0.5, 0.5], ["Sb", "4e", 0.25, 0.25, 0], ["O", "4i", 0.1271, 0, 0.3815], ["O", "4i", 0.1701, 0, 0.9372], ["O", "4i", 0.4034, 0, 0.6392], ["O", "8j", 0.119, 0.289, 0.6782], ["O", "8j", 0.1285, 0.3009, 0.0901]], "relaxed_in": "r²SCAN+U (U = 1.7 eV on Mn)", "starting_structure": "a calculated one from the Materials Project"}, "ground_state": {"method": "r²SCAN+U", "program": "dft", "energy_above_hull_meV_per_atom": 40, "magnetic_order": "ferrimagnetic", "kind_of_order_is_decided_in_this_method": false}, "notes_on_the_results": {"notes": ["At Sb1 the calculation gives a contact hyperfine field of +8.8 T, counted as positive along the crystal's net spin moment.", "At Sb2 the calculation gives a contact hyperfine field of +13.5 T, counted as positive along the crystal's net spin moment.", "By Löwdin's projections, Sb1's valence shell holds 0.96 s and 1.78 p electrons, of which the p orbital along the axis of Vzz holds 0.60 electrons, and the two across it 0.59 each on average; Sb2's valence shell holds 0.96 s and 1.78 p electrons, of which the p orbital along the axis of Vzz holds 0.60 electrons, and the two across it 0.59 each on average. These counts move charge from anions to cations, so they compare only between sites with like neighbours, and to about 0.03 electron. In our tests an imbalance of under 0.2 electron followed the gradient poorly. In a few test crystals an s electron was worth about −19 mm/s of shift, and a p electron +1.", "The remaining notes are on the crystal's structure and ground state.", "The magnetic order is undecided, since the lowest states are too close to rank with confidence.", "The electrons with a U may settle in several states, and this is the lowest that a search found in this cell."]}, "run_times": {"this_property": ["r²SCAN single point, 3 runs (22 atoms, spin-polarised): from 20 s (48 k-points) to 54 s (144 k-points) on 16 vCPUs (AMD EPYC), summing to 1.9 min.", "r²SCAN single point with electric field gradients (22 atoms, 144 k-points, spin-polarised): 34 s on 16 vCPUs (AMD EPYC).", "Together these used 40 vCPU-minutes."]}}